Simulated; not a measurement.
{"series": "A free film of monoclinic (P2₁/c) Hf0.5Zr0.5O2 with (111) faces, 5 layers of cations thick, at its crystal's own lattice, with n × (HCl taken up) on each face of the cell", "what_changes": "the number n", "about": "These values are gathered from the members' own records, and the series may have further members that aren't given here. A pair of members is compared in the methods that have both. The methods disagree on it if two put it in opposite orders, each by more than any stated margin, and it's otherwise too close to tell if one is within that margin. Signs are counted likewise. A percentage is null where the mean size is within the margin. Agreement between methods doesn't show that they're right.", "quantities": [{"quantity": "the mean surface energy of its two faces, against free HCl at 0 K, in J/m²", "methods_and_checks": ["Single points, in VASP unless another code is named, on r²SCAN+rVV10 structures that the learned potential PET-MAD searched, at 0 K with static nuclei. One-shot HSE06 is HSE06's energy and levels on r²SCAN+rVV10's orbitals, without self-consistency. It hasn't been checked against measurements. A search with twice the effort, from another seed, found a lower form, by over 0.02 J/m², in 3 of 34 films with an ending or moved ions that keep their phase. The largest gain was 0.09 J/m², or 8% of their mean surface energy. The records give the forms so found, but a film with no such start may have missed as much."], "members": [{"member": "n = 1", "r²SCAN+rVV10": 0.969, "r²SCAN": 0.792, "PBEsol": 0.746, "LDA": 0.87, "one-shot HSE06": 0.717}, {"member": "n = 3", "r²SCAN+rVV10": 0.064, "r²SCAN": 0.025, "PBEsol": -0.011, "LDA": -0.175, "one-shot HSE06": 0.046}], "agreement": {"margin": 0.02, "all methods": {"on_each_member's_sign": {"agree": 1, "disagree": 1}, "on_each_pair's_order": {"agree": 1, "disagree": 0}}, "r²SCAN against r²SCAN+rVV10": {"on_each_member's_sign": {"agree": 2, "disagree": 0}, "on_each_pair's_order": {"agree": 1, "disagree": 0}, "mean_difference": -0.108, "mean_absolute_difference_as_percent_of_the_mean_size": 20.9, "mean_absolute_difference_in_changes_between_members_as_percent_of_their_mean_size": 15.2}, "PBEsol against r²SCAN+rVV10": {"on_each_member's_sign": {"agree": 1, "disagree": 0, "too_close_to_tell": 1}, "on_each_pair's_order": {"agree": 1, "disagree": 0}, "mean_difference": -0.149, "mean_absolute_difference_as_percent_of_the_mean_size": 28.8, "mean_absolute_difference_in_changes_between_members_as_percent_of_their_mean_size": 16.4}, "LDA against r²SCAN+rVV10": {"on_each_member's_sign": {"agree": 1, "disagree": 1}, "on_each_pair's_order": {"agree": 1, "disagree": 0}, "mean_difference": -0.169, "mean_absolute_difference_as_percent_of_the_mean_size": 32.7, "mean_absolute_difference_in_changes_between_members_as_percent_of_their_mean_size": 15.5}, "one-shot HSE06 against r²SCAN+rVV10": {"on_each_member's_sign": {"agree": 2, "disagree": 0}, "on_each_pair's_order": {"agree": 1, "disagree": 0}, "mean_difference": -0.135, "mean_absolute_difference_as_percent_of_the_mean_size": 26.1, "mean_absolute_difference_in_changes_between_members_as_percent_of_their_mean_size": 25.9}}}, {"quantity": "the film's energy over the compound's usual crystal, against free HCl at 0 K, in meV per cation", "methods_and_checks": ["Single points, in VASP unless another code is named, on r²SCAN+rVV10 structures that the learned potential PET-MAD searched, at 0 K with static nuclei. One-shot HSE06 is HSE06's energy and levels on r²SCAN+rVV10's orbitals, without self-consistency. It hasn't been checked against measurements. A search with twice the effort, from another seed, found a lower form, by over 0.02 J/m², in 3 of 34 films with an ending or moved ions that keep their phase. The largest gain was 0.09 J/m², or 8% of their mean surface energy. The records give the forms so found, but a film with no such start may have missed as much."], "members": [{"member": "n = 1", "r²SCAN+rVV10": 296.4, "r²SCAN": 242.0, "PBEsol": 228.1, "LDA": 266.0, "one-shot HSE06": 219.1}, {"member": "n = 3", "r²SCAN+rVV10": 19.5, "r²SCAN": 7.5, "PBEsol": -3.3, "LDA": -53.6, "one-shot HSE06": 14.0}], "agreement": {"margin": 3.0, "all methods": {"on_each_member's_sign": {"agree": 1, "disagree": 1}, "on_each_pair's_order": {"agree": 1, "disagree": 0}}, "r²SCAN against r²SCAN+rVV10": {"on_each_member's_sign": {"agree": 2, "disagree": 0}, "on_each_pair's_order": {"agree": 1, "disagree": 0}, "mean_difference": -33.2, "mean_absolute_difference_as_percent_of_the_mean_size": 21.0, "mean_absolute_difference_in_changes_between_members_as_percent_of_their_mean_size": 15.3}, "PBEsol against r²SCAN+rVV10": {"on_each_member's_sign": {"agree": 1, "disagree": 1}, "on_each_pair's_order": {"agree": 1, "disagree": 0}, "mean_difference": -45.5, "mean_absolute_difference_as_percent_of_the_mean_size": 28.8, "mean_absolute_difference_in_changes_between_members_as_percent_of_their_mean_size": 16.4}, "LDA against r²SCAN+rVV10": {"on_each_member's_sign": {"agree": 1, "disagree": 1}, "on_each_pair's_order": {"agree": 1, "disagree": 0}, "mean_difference": -51.7, "mean_absolute_difference_as_percent_of_the_mean_size": 32.8, "mean_absolute_difference_in_changes_between_members_as_percent_of_their_mean_size": 15.4}, "one-shot HSE06 against r²SCAN+rVV10": {"on_each_member's_sign": {"agree": 2, "disagree": 0}, "on_each_pair's_order": {"agree": 1, "disagree": 0}, "mean_difference": -41.4, "mean_absolute_difference_as_percent_of_the_mean_size": 26.2, "mean_absolute_difference_in_changes_between_members_as_percent_of_their_mean_size": 25.9}}}, {"quantity": "the film's gap, in eV", "methods_and_checks": ["Single points, in VASP unless another code is named, on r²SCAN+rVV10 structures that the learned potential PET-MAD searched, at 0 K with static nuclei. One-shot HSE06 is HSE06's energy and levels on r²SCAN+rVV10's orbitals, without self-consistency. The crystals' ionisation energies in HSE06, one-shot or self-consistent, against 9 from photoemission on oxides and GaN: 7% off on average (our mark is 10%), and 3 are too large in size; the changes between them are 71% off (mark 50%), and 24 of 27 go the right way. This missed our marks. A search with twice the effort, from another seed, found a lower form, by over 0.02 J/m², in 3 of 34 films with an ending or moved ions that keep their phase. The largest gain was 0.09 J/m², or 8% of their mean surface energy. The records give the forms so found, but a film with no such start may have missed as much. With hydrogen on the faces, the levels depend on which of several nearly tied arrangements is lowest. In 33 of our first 94 watered films with several forms, those within 0.1 eV of each other differed by over 0.5 eV in the vacuum's step, and by up to 1.9 eV, or 30% of an ionisation energy. One-shot gaps are wider than self-consistent ones by 10% in TiO2, 32% in CeO2, and within 5% of them in our other compounds that had both."], "members": [{"member": "n = 1", "r²SCAN+rVV10": 4.1, "one-shot HSE06": 5.25}, {"member": "n = 3", "r²SCAN+rVV10": 3.41, "one-shot HSE06": 4.52}], "agreement": {"margin": 0.05, "one-shot HSE06 against r²SCAN+rVV10": {"on_each_member's_sign": {"agree": 2, "disagree": 0}, "on_each_pair's_order": {"agree": 1, "disagree": 0}, "mean_difference": 1.13, "mean_absolute_difference_as_percent_of_the_mean_size": 30.1, "mean_absolute_difference_in_changes_between_members_as_percent_of_their_mean_size": 5.8}}}, {"quantity": "the crystal's ionisation energy through the film's faces, as their mean, in eV", "methods_and_checks": ["Single points, in VASP unless another code is named, on r²SCAN+rVV10 structures that the learned potential PET-MAD searched, at 0 K with static nuclei. One-shot HSE06 is HSE06's energy and levels on r²SCAN+rVV10's orbitals, without self-consistency. The crystals' ionisation energies in HSE06, one-shot or self-consistent, against 9 from photoemission on oxides and GaN: 7% off on average (our mark is 10%), and 3 are too large in size; the changes between them are 71% off (mark 50%), and 24 of 27 go the right way. This missed our marks. A search with twice the effort, from another seed, found a lower form, by over 0.02 J/m², in 3 of 34 films with an ending or moved ions that keep their phase. The largest gain was 0.09 J/m², or 8% of their mean surface energy. The records give the forms so found, but a film with no such start may have missed as much. With hydrogen on the faces, the levels depend on which of several nearly tied arrangements is lowest. In 33 of our first 94 watered films with several forms, those within 0.1 eV of each other differed by over 0.5 eV in the vacuum's step, and by up to 1.9 eV, or 30% of an ionisation energy. One-shot gaps are wider than self-consistent ones by 10% in TiO2, 32% in CeO2, and within 5% of them in our other compounds that had both."], "members": [{"member": "n = 1", "r²SCAN+rVV10": 8.1, "one-shot HSE06": 8.83}, {"member": "n = 3", "r²SCAN+rVV10": 9.05, "one-shot HSE06": 9.78}], "agreement": {"margin": 0.05, "one-shot HSE06 against r²SCAN+rVV10": {"on_each_member's_sign": {"agree": 2, "disagree": 0}, "on_each_pair's_order": {"agree": 1, "disagree": 0}, "mean_difference": 0.73, "mean_absolute_difference_as_percent_of_the_mean_size": 8.5, "mean_absolute_difference_in_changes_between_members_as_percent_of_their_mean_size": 0.0}}}, {"quantity": "the energy of the change from the bare film, against free HCl at 0 K, in eV for each (HCl taken up)", "methods_and_checks": ["Single points, in VASP unless another code is named, on r²SCAN+rVV10 structures that the learned potential PET-MAD searched, at 0 K with static nuclei. One-shot HSE06 is HSE06's energy and levels on r²SCAN+rVV10's orbitals, without self-consistency. It hasn't been checked against measurements. A search with twice the effort, from another seed, found a lower form, by over 0.02 J/m², in 3 of 34 films with an ending or moved ions that keep their phase. The largest gain was 0.09 J/m², or 8% of their mean surface energy. The records give the forms so found, but a film with no such start may have missed as much."], "members": [{"member": "n = 1", "r²SCAN+rVV10": -2.061, "r²SCAN": -1.892, "PBEsol": -1.815, "LDA": -2.166, "one-shot HSE06": -1.765}, {"member": "n = 3", "r²SCAN+rVV10": -1.61, "r²SCAN": -1.412, "PBEsol": -1.376, "LDA": -1.787, "one-shot HSE06": -1.272}], "agreement": {"margin": 0.03, "all methods": {"on_each_member's_sign": {"agree": 2, "disagree": 0}, "on_each_pair's_order": {"agree": 1, "disagree": 0}}, "r²SCAN against r²SCAN+rVV10": {"on_each_member's_sign": {"agree": 2, "disagree": 0}, "on_each_pair's_order": {"agree": 1, "disagree": 0}, "mean_difference": 0.184, "mean_absolute_difference_as_percent_of_the_mean_size": 10.0, "mean_absolute_difference_in_changes_between_members_as_percent_of_their_mean_size": 6.4}, "PBEsol against r²SCAN+rVV10": {"on_each_member's_sign": {"agree": 2, "disagree": 0}, "on_each_pair's_order": {"agree": 1, "disagree": 0}, "mean_difference": 0.24, "mean_absolute_difference_as_percent_of_the_mean_size": 13.1, "mean_absolute_difference_in_changes_between_members_as_percent_of_their_mean_size": 2.7}, "LDA against r²SCAN+rVV10": {"on_each_member's_sign": {"agree": 2, "disagree": 0}, "on_each_pair's_order": {"agree": 1, "disagree": 0}, "mean_difference": -0.141, "mean_absolute_difference_as_percent_of_the_mean_size": 7.7, "mean_absolute_difference_in_changes_between_members_as_percent_of_their_mean_size": 16.0}, "one-shot HSE06 against r²SCAN+rVV10": {"on_each_member's_sign": {"agree": 2, "disagree": 0}, "on_each_pair's_order": {"agree": 1, "disagree": 0}, "mean_difference": 0.317, "mean_absolute_difference_as_percent_of_the_mean_size": 17.3, "mean_absolute_difference_in_changes_between_members_as_percent_of_their_mean_size": 9.3}}}, {"quantity": "the mean surface stress, in N/m", "methods_and_checks": ["Single points, in VASP unless another code is named, on r²SCAN+rVV10 structures that the learned potential PET-MAD searched, at 0 K with static nuclei. One-shot HSE06 is HSE06's energy and levels on r²SCAN+rVV10's orbitals, without self-consistency. It hasn't been checked against measurements. A search with twice the effort, from another seed, found a lower form, by over 0.02 J/m², in 3 of 34 films with an ending or moved ions that keep their phase. The largest gain was 0.09 J/m², or 8% of their mean surface energy. The records give the forms so found, but a film with no such start may have missed as much."], "members": [{"member": "n = 1", "r²SCAN+rVV10": 2.48}, {"member": "n = 3", "r²SCAN+rVV10": -1.56}]}]}